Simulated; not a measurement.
{"formula": "Sc2MgRh4Al", "space_group": "P4/mmm", "property": "Bader charges", "method": {"name": "r²SCAN, with Bader's analysis of the density", "program": "our DFT code", "known_error": "In our tests on over 100 crystals, our DFT code's and VASP's mean charges of an element differed by 0.01 e in the median, and by about 0.3 e at most, in perchlorates, where our DFT code's match a calculation with all the electrons."}, "notes": ["A Bader charge is not an oxidation state: in a salt it's usually smaller, and in an alloy it also counts how the atoms share the space.", "Our own script averages the atoms' charges, and gives any maximum of the density on a bond between two like atoms of a non-metal or metalloid to those atoms.", "Electrons between the atoms, as in an electride, count as an atom's unless the density has a maximum there."], "structure": {"cell": {"a": 4.408, "c": 6.255}, "sites": [["Sc", "1a", 0, 0, 0], ["Sc", "1d", 0.5, 0.5, 0.5], ["Mg", "1b", 0, 0, 0.5], ["Rh", "4i", 0, 0.5, 0.2424], ["Al", "1c", 0.5, 0.5, 0]], "relaxed_in": "r²SCAN", "starting_structure": "a calculated one from the Open Quantum Materials Database"}, "values": {"mean_charges_e": {"Sc": 1.58, "Mg": 1.57, "Rh": -1.59, "Al": 1.64}, "mean_basin_volumes_Å3": {"Sc": 9.5, "Mg": 5.2, "Rh": 22.5, "Al": 7.4}}, "ground_state": {"method": "r²SCAN", "program": "our DFT code", "energy_above_hull_meV_per_atom": 3, "magnetic_order": "none"}, "run_times": {"this_property": ["Our DFT code, r²SCAN single point with Bader charges (8 atoms, 720 k-points): 23 s on 4 vCPUs (AMD EPYC)."]}}